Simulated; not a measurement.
{"material": "Ni(111) on Ga₂O₃(100) (β-gallia structure)", "family": "metal films on oxides and halides", "design": {"metal": "Ni(111)", "substrate": "Ga2O3(100)"}, "interface": "Ni(111) on Ga₂O₃(100) (β-gallia structure)", "metal_structure": "fcc", "model": "A clean film on a clean face, at 0 K. It is strained to a common cell with at least six of its atoms to a layer, and never to a smaller one or a multiple of that, even where the two lattices match, so it usually meets the face at many different sites. The work of adhesion is the work to part them, or twice the metal's surface energy if that is less. The contact angle follows from it by the Young–Dupré equation.", "method": "r²SCAN+rVV10 with PAW at 450 eV, in the DFT code. The learned potential PET-MAD searched for the face's reconstruction and the film's placing, and DFT relaxed the lowest that it found, with the ceramic's lower half held and the film's outer layers rigid. There is no dipole correction. Each material's crystal and surface energy, and an insulator's band edges, were calculated once beforehand, and aren't among this design's timed runs.", "check_against_measurements": {"summary": "The work of adhesion was compared with published wetting, mostly read at second hand (Harding 1970, Ogino 1973, Li 1992, Gladkikh 2015, and others). Nearly all is of liquid drops, whose works were divided by 0.78, the median ratio of the liquids' measured tensions to the calculated surface energies. On 46 pairs, changes were 0.73 J/m² off, against 0.84 for predicting none, but changes of substrate alone were no better than predicting none, and Fe, Co and Ni on silica came out about 1 J/m² too low. So the least change is supported only for a change of metal. A single contact angle, fitted to all pairs, does better, at 0.60. Pairs that reacted in the laboratory were left out, though some are allowed here, such as Ti on MgO. The angle was not scored, and the height and the barrier are unchecked. Three pairs that were found later, on Y₂O₃ and BaTiO₃, were missed by 0.4 to 0.6 J/m², and leave those figures nearly as they are. Only 16 of the listed crystals were compared, so the rest are unchecked, as are films of Sb, Bi and compounds.", "properties": {"work of adhesion": {"bar": "missed, with an error in a change of 0.73 J/m² where at most 0.45 was allowed, and 73% of signs right where 80% were needed", "least_change_taken_as_resolved": "0.8 J/m²"}}, "failed": {"a work of adhesion's change between two substrates": "an error in a change of 0.68 J/m², against a bar of 0.45 and 0.60 for predicting no change"}}, "warnings": ["A barrier below about 1 eV may be no barrier at all, since r²SCAN's Fermi level stops near its own conduction edge, which lies up to 0.8 eV below HSE06's.", "The pair was screened for reactions by a potential with no spin, which can miss this metal's."], "work_of_adhesion_J_per_m2": 1.2, "work_to_part_J_per_m2": 1.2, "work_to_part_before_sides_relax_J_per_m2": 1.61, "work_to_part_by_PET_MAD_J_per_m2": 0.96, "given_back_as_sides_relax_J_per_m2": {"film": 0.15, "ceramic": 0.26}, "contact_angle_degrees": 121, "metal_surface_energy_J_per_m2": 2.47, "ceramic_surface_energy_mean_of_both_faces_J_per_m2": 0.88, "first_layer_above_highest_ceramic_atom_angstrom": 2.15, "first_layer_to_nearest_ceramic_atom": {"Ni–O": {"least_angstrom": 2.07, "mean_angstrom": 2.45, "film_atoms": 10, "film_atoms_near_the_least": 6, "near_means_within_angstrom": 0.35}, "Ni–Ga": {"least_angstrom": 2.42, "mean_angstrom": 2.92, "film_atoms": 10, "film_atoms_near_the_least": 4, "near_means_within_angstrom": 0.35}}, "in_the_top_angstrom_of_a_cell_of_the_bare_face": "2 O and 2 Ga", "area_angstrom2": 52.7, "film_principal_strains": [0.037, -0.0231], "angle_as_laid_between_film_shortest_in_plane_bond_and_face_shortest_repeat_degrees": 13.4, "k_mesh": [4, 3, 1], "electron_barrier_with_HSE06_edges_eV": 0.54, "ceramic_HSE06_gap_on_its_mesh_eV": 4.26, "barrier_range_over_the_middle_atoms_eV": 0.56, "barrier_definition": "The bulk's HSE06 conduction edge, lined up on the electrostatic potential at the slab's middle atoms, less the slab's r²SCAN+rVV10 Fermi level. The range is the span of those atoms' line-ups. That span is between single sites of a thin, relaxed slab, and isn't the mean's error. In 173 test designs the innermost atoms alone moved the mean by at most about 0.25 eV.", "bulk_HSE06_and_r2SCAN_edges_seconds_on_16_CPUs": 66, "crystals": ["Ga₂O₃ is indexed in C2/m, with a = 12.210 Å, b = 3.032 Å, c = 5.794 Å, β = 103.8°, as DFT relaxed it."], "structure_relaxed_by_PET_MAD": {"cell_angstrom": [[3.032, 5.794, 0.0], [-6.065, 5.794, 0.0], [0.0, 0.0, 29.127]], "elements": ["O", "O", "O", "O", "O", "O", "Ga", "Ga", "Ga", "Ga", "Ga", "Ga", "O", "O", "O", "O", "O", "O", "Ga", "Ga", "Ga", "Ga", "Ga", "Ga", "O", "O", "O", "O", "O", "O", "O", "O", "O", "O", "O", "O", "Ga", "Ga", "Ga", "Ga", "Ga", "Ga", "O", "O", "O", "O", "O", "O", "Ga", "Ga", "Ga", "Ga", "Ga", "Ga", "O", "O", "O", "O", "O", "O", "Ni", "Ni", "Ni", "Ni", "Ni", "Ni", "Ni", "Ni", "Ni", "Ni", "Ni", "Ni", "Ni", "Ni", "Ni", "Ni", "Ni", "Ni", "Ni", "Ni", "Ni", "Ni", "Ni", "Ni", "Ni", "Ni", "Ni", "Ni", "Ni", "Ni", "Ni", "Ni", "Ni", "Ni", "Ni", "Ni", "Ni", "Ni", "Ni", "Ni"], "positions_angstrom": [[-3.034, 11.416, 5.5], [-0.001, 5.622, 5.5], [-3.034, 5.622, 5.5], [-3.031, 8.907, 5.521], [0.002, 3.113, 5.521], [-3.031, 3.113, 5.521], [-4.549, 4.37, 5.765], [1.515, 4.37, 5.765], [-1.517, 4.37, 5.765], [-3.031, 7.26, 6.404], [0.001, 1.465, 6.404], [0.001, 7.26, 6.404], [-1.515, 7.25, 7.475], [-4.548, 7.25, 7.475], [-1.515, 1.456, 7.475], [-4.548, 4.403, 7.658], [1.517, 4.403, 7.658], [-1.515, 4.403, 7.658], [-3.032, 10.16, 8.669], [0.001, 4.366, 8.669], [-3.032, 4.366, 8.669], [-1.516, 7.35, 9.451], [-4.548, 7.35, 9.451], [-1.516, 1.556, 9.451], [-3.032, 8.558, 9.529], [0.0, 2.764, 9.529], [0.0, 8.558, 9.529], [-3.032, 5.952, 9.618], [0.0, 0.158, 9.618], [0.0, 5.952, 9.618], [-1.52, 7.12, 11.48], [-4.544, 7.127, 11.489], [1.519, 7.122, 11.485], [-4.55, 4.519, 11.579], [1.514, 4.513, 11.58], [-1.511, 4.516, 11.56], [-3.034, 11.522, 11.587], [-0.002, 5.73, 11.602], [-3.028, 5.728, 11.601], [-1.533, 8.703, 12.44], [1.516, 2.912, 12.463], [-1.498, 2.918, 12.439], [-3.036, 8.672, 13.544], [0.004, 2.914, 13.544], [0.0, 8.686, 13.476], [-3.011, 5.844, 13.572], [0.0, 0.055, 13.535], [-0.014, 5.828, 13.574], [-1.513, 5.817, 14.621], [-4.551, 5.81, 14.546], [1.524, 5.822, 14.553], [-3.033, 8.697, 15.48], [-0.001, 2.926, 15.48], [-3.035, 2.92, 15.379], [-1.508, 10.025, 15.522], [1.575, 4.282, 15.584], [-1.555, 4.218, 15.572], [-1.473, 7.405, 15.595], [-4.6, 7.338, 15.598], [-1.534, 1.605, 15.538], [-1.505, 1.455, 17.547], [-2.076, 3.836, 17.6], [-4.549, 4.383, 17.551], [-0.278, 5.502, 17.779], [-2.71, 6.106, 17.784], [0.999, 0.956, 17.539], [-0.937, 7.785, 17.604], [-3.299, 8.415, 17.844], [0.292, 3.19, 17.843], [2.066, 4.876, 17.545], [-0.408, 0.487, 19.527], [-1.069, 2.786, 19.667], [-3.447, 3.386, 19.578], [0.832, 4.558, 19.694], [-1.635, 5.108, 19.69], [-4.086, 5.692, 19.628], [0.206, 6.876, 19.633], [-2.211, 7.441, 19.707], [1.386, 2.201, 19.712], [-2.82, 9.791, 19.651], [0.654, -0.478, 21.625], [0.048, 1.839, 21.625], [-2.378, 2.419, 21.625], [1.867, 3.578, 21.625], [-0.559, 4.157, 21.625], [-2.985, 4.736, 21.625], [1.26, 5.895, 21.625], [-1.165, 6.475, 21.625], [-3.591, 7.054, 21.625], [-1.772, 8.792, 21.625], [-1.368, 1.453, 23.627], [-1.974, 3.771, 23.627], [-4.4, 4.35, 23.627], [-0.155, 5.509, 23.627], [-2.58, 6.088, 23.627], [1.058, 0.874, 23.627], [-0.761, 7.827, 23.627], [-3.187, 8.406, 23.627], [0.452, 3.191, 23.627], [2.271, 4.93, 23.627]]}, "structure_relaxed_by_DFT": {"cell_angstrom": [[3.032, 5.794, 0.0], [-6.065, 5.794, 0.0], [0.0, 0.0, 29.127]], "elements": ["O", "O", "O", "O", "O", "O", "Ga", "Ga", "Ga", "Ga", "Ga", "Ga", "O", "O", "O", "O", "O", "O", "Ga", "Ga", "Ga", "Ga", "Ga", "Ga", "O", "O", "O", "O", "O", "O", "O", "O", "O", "O", "O", "O", "Ga", "Ga", "Ga", "Ga", "Ga", "Ga", "O", "O", "O", "O", "O", "O", "Ga", "Ga", "Ga", "Ga", "Ga", "Ga", "O", "O", "O", "O", "O", "O", "Ni", "Ni", "Ni", "Ni", "Ni", "Ni", "Ni", "Ni", "Ni", "Ni", "Ni", "Ni", "Ni", "Ni", "Ni", "Ni", "Ni", "Ni", "Ni", "Ni", "Ni", "Ni", "Ni", "Ni", "Ni", "Ni", "Ni", "Ni", "Ni", "Ni", "Ni", "Ni", "Ni", "Ni", "Ni", "Ni", "Ni", "Ni", "Ni", "Ni"], "positions_angstrom": [[-3.034, 11.416, 5.5], [-0.001, 5.622, 5.5], [-3.034, 5.622, 5.5], [-3.031, 8.907, 5.521], [0.002, 3.113, 5.521], [-3.031, 3.113, 5.521], [-4.549, 4.37, 5.765], [1.515, 4.37, 5.765], [-1.517, 4.37, 5.765], [-3.031, 7.26, 6.404], [0.001, 1.465, 6.404], [0.001, 7.26, 6.404], [-1.515, 7.25, 7.475], [-4.548, 7.25, 7.475], [-1.515, 1.456, 7.475], [-4.548, 4.403, 7.658], [1.517, 4.403, 7.658], [-1.515, 4.403, 7.658], [-3.032, 10.16, 8.669], [0.001, 4.366, 8.669], [-3.032, 4.366, 8.669], [-1.516, 7.35, 9.451], [-4.548, 7.35, 9.451], [-1.516, 1.556, 9.451], [-3.032, 8.558, 9.529], [0.0, 2.764, 9.529], [0.0, 8.558, 9.529], [-3.032, 5.952, 9.618], [0.0, 0.158, 9.618], [0.0, 5.952, 9.618], [-1.521, 7.124, 11.451], [-4.545, 7.132, 11.46], [1.52, 7.125, 11.453], [-4.55, 4.514, 11.533], [1.515, 4.506, 11.543], [-1.511, 4.514, 11.522], [-3.033, 11.518, 11.598], [0.001, 5.724, 11.609], [-3.03, 5.726, 11.608], [-1.534, 8.708, 12.429], [1.518, 2.915, 12.465], [-1.495, 2.922, 12.426], [-3.029, 8.679, 13.513], [-0.001, 2.914, 13.511], [0.003, 8.689, 13.437], [-3.019, 5.843, 13.537], [0.003, 0.052, 13.512], [-0.009, 5.836, 13.538], [-1.514, 5.821, 14.589], [-4.551, 5.806, 14.544], [1.523, 5.835, 14.544], [-3.034, 8.702, 15.477], [0.006, 2.934, 15.474], [-3.029, 2.917, 15.346], [-1.489, 10.018, 15.505], [1.572, 4.282, 15.533], [-1.561, 4.218, 15.52], [-1.468, 7.413, 15.544], [-4.601, 7.35, 15.552], [-1.535, 1.613, 15.526], [-1.508, 1.474, 17.594], [-2.066, 3.843, 17.644], [-4.539, 4.385, 17.592], [-0.276, 5.517, 17.811], [-2.712, 6.12, 17.812], [0.996, 0.954, 17.594], [-0.938, 7.8, 17.651], [-3.308, 8.435, 17.865], [0.298, 3.203, 17.864], [2.084, 4.895, 17.603], [-0.428, 0.508, 19.594], [-1.073, 2.807, 19.705], [-3.467, 3.403, 19.622], [0.802, 4.575, 19.736], [-1.657, 5.138, 19.732], [-4.096, 5.716, 19.67], [0.185, 6.887, 19.676], [-2.244, 7.465, 19.751], [1.372, 2.234, 19.752], [-2.843, 9.803, 19.696], [0.625, -0.458, 21.685], [0.018, 1.859, 21.685], [-2.407, 2.439, 21.685], [1.838, 3.598, 21.685], [-0.588, 4.177, 21.685], [-3.014, 4.756, 21.685], [1.231, 5.915, 21.685], [-1.194, 6.495, 21.685], [-3.62, 7.074, 21.685], [-1.801, 8.812, 21.685], [-1.396, 1.473, 23.686], [-2.003, 3.791, 23.686], [-4.429, 4.37, 23.686], [-0.184, 5.529, 23.686], [-2.609, 6.108, 23.686], [1.029, 0.894, 23.686], [-0.79, 7.847, 23.686], [-3.216, 8.426, 23.686], [0.423, 3.211, 23.686], [2.242, 4.95, 23.686]]}, "run_times": ["search of a film's placings with PET-MAD (100 atoms): 134 s on 16 vCPUs (AMD EPYC).", "r²SCAN+rVV10 relaxation of a slab, 5 runs (40 to 100 atoms): 40 to 1,125 s each on 16 vCPUs (AMD EPYC).", "r²SCAN+rVV10 levels of a slab (100 atoms): 165 s on 16 vCPUs (AMD EPYC)."]}